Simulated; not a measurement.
{"material": "amorphous ZrO₂", "defect": "Eu in place of Zr", "method": "These results are calculated by density functional theory, in the hybrid HSE06 unless a key names another functional. The film is modelled by 6 periodic cells, with no surface, which were chosen from 12 for a low energy and a wide gap. First the learned potential PET-MAD-S 1.6 quenched them from the melt at about 70 K/ps, with springs to keep hot anions from pairing. r²SCAN then aged each by keeping whichever of over 100 local disturbances lowered it, and r²SCAN+rVV10 relaxed it to zero stress. Plain r²SCAN then relaxed its atoms once more. Each site is a random Zr atom of a cell. The film only relaxes about the defect, and isn't melted or annealed with it, so an impurity that was there during growth may be bonded otherwise. Our plane-wave PAW DFT code relaxed each charge at fixed volume and spin, first in r²SCAN (500 eV) from distorted starts and from the neighbouring charges' structures, and then in HSE06 (450 eV) from the best of those, at Γ. Spin–orbit coupling and zero-point motion are left out. Charged cells have Kumagai and Oba's correction, and vertical levels that of Gake et al., both in our own code, with the film's dielectric constants from perturbation theory in r²SCAN, at Γ in one to three of its cells.", "known_error": "In our tests, mostly on vacancies, H and main-group guests in oxides and nitrides, a site's thermodynamic level in HSE06 moved by 0.05 eV in VASP at the same structures (root mean square), by 0.2 in a cell four times as large, and by 0.2 with 60% more starts, which moved a mean of six sites by 0.1. Most hardly moved, and a few by 1 eV or more. Those starts moved HSE06's vertical levels by 0.4 eV, and formation energies in both HSE06 and r²SCAN by 0.2, apart from two sites in Si₃N₄. Where we compared them, HSE06's gaps of such cells lay from about 1.5 eV under measured ones (SiO₂ and AlN) to about 1 over (Nb₂O₅), so whether a level near an edge is in a real film's gap isn't settled.", "check_against_measurements": "In HSE06, eleven vertical levels in amorphous oxides were 0.9 eV from measured absorption, photoemission and detrapping energies (root mean square), which misses our bar of 0.6, though an absorption also has the attraction that these leave out. The error in a change was 1.2 eV, against 2.1 for predicting none. HSE06's thermodynamic levels in two silicate glasses failed against redox potentials in melts: under 80% of pairs were in order, and changes were worse than predicting none. A melt compensates each charge and these cells don't, and the errors follow the defect's charge, by about 1 eV for each unit.", "warnings": ["Where a relaxed state has an unpaired hole on the film's anions, its spin was only tried parallel to the 4f shell's."], "definitions": "A level is the Fermi level at which two relaxed charges are equal in energy, whatever barrier lies between them. A vertical level keeps the atoms of its first charge, and has no attraction between electron and hole. Each method's edges are its own highest filled and lowest empty levels of the same cell with nothing added. They can be tail states, and they and the film's own traps can lie on the miscoordinated atoms that a fast quench leaves. U is the level at which a charge gains an electron less that at which it loses one. It is given only at sites where every carrier is on or beside the defect, and the spin on the Eu changes in both steps with no bond between anions made or broken, so its mean needn't be the difference of the mean levels. A carrier counts as spread if under about half of it lies in a sphere of 15 atoms' volume. So small a cell can't hold a shallow, hydrogen-like state. A state with no unpaired electron is spin-restricted. Each method has its own state of each charge, which is the lowest that it found, except that one with a spread carrier has to be 0.7 eV lower to count, and one with a carrier trapped elsewhere 0.5 eV. Charges that weren't tried can be lower, as the film itself can trap further carriers. A bond is any contact within 0.45 Å of the covalent radii's sum that no third atom bridges at over 80°. Formation energies have the Fermi level at the method's own valence edge, and exchange atoms with distorted bcc Eu and ω-Zr. They leave out what the glass itself gained, where undoing the defect shows a gain. If the Eu held all the change, its formal valence would be the charge plus 4. An atom's spin or share is that in its Voronoi cell.", "charges_tried": ["0", "−1", "−2"], "site": "2 of 6", "place_angstrom": [9.94, 3.18, 7.4], "bonds_of_the_Zr_that_was_there_in_r2scan": "O at 2.04, O at 2.09, O at 2.10, O at 2.10, O at 2.15, O at 2.26, O at 2.29 Å", "the_host_cells_atoms_by_number_of_bonds_in_r2scan": {"O": {"2": 3, "3": 43, "4": 26}, "Zr": {"5": 1, "6": 15, "7": 16, "8": 4}}, "structure_before_relaxing_made_from_the_r2scan_host": {"lattice_angstrom": [[10.861, 0.151, -0.11], [0.15, 10.76, 0.045], [-0.113, 0.045, 11.464]], "positions_angstrom": {"O1": [0.73, 4.31, 7.29], "O2": [6.19, 6.11, 2.67], "O3": [8.78, 1.59, 7.95], "O4": [4.35, 8.71, 2.46], "O5": [4.2, 3.57, 3.59], "O6": [9.13, 3.8, 9.23], "O7": [7.6, 9.47, 9.8], "O8": [1.07, 7.69, 3.89], "O9": [5.86, 8.81, 6.15], "O10": [7.68, 1.45, 10.52], "O11": [7.83, 4.8, 4.19], "O12": [6.76, 4.52, 10.33], "O13": [4.13, 9.44, 11.27], "O14": [4.54, 1.29, 11.32], "O15": [1.92, 7.58, 10.97], "O16": [0.41, 2.26, 9.18], "O17": [2.06, 2.89, 0.31], "O18": [6.11, 3.83, 1.19], "O19": [1.89, 5.22, 5.14], "O20": [6.24, 3.5, 5.52], "O21": [0.19, 0.56, 0.43], "O22": [4.6, 7.07, 7.99], "O23": [7.41, 7.14, 4.8], "O24": [0.77, 10.2, 3.79], "O25": [3.66, 10.44, 4.67], "O26": [0.07, 10.2, 6.84], "O27": [3.08, 10.4, 7.68], "O28": [3.69, 4.33, 6.91], "O29": [3.76, 1.9, 5.94], "O30": [10.2, -0.07, 9.42], "O31": [2.92, 2.02, 8.66], "O32": [1.68, 2.32, 4.25], "O33": [6.6, 6.89, 9.81], "O34": [0.8, 1.76, 6.66], "O35": [5.22, 6.02, 5.3], "O36": [10.17, 5.62, 4.28], "O37": [10.24, 1.79, 2.98], "O38": [8.07, 9.63, 7.39], "O39": [2.84, 6.3, 2.16], "O40": [9.06, 10.29, 1.9], "O41": [8.75, 6.04, 10.92], "O42": [6.71, 9.46, 3.83], "O43": [2.85, 5.44, 9.22], "O44": [2.15, 10.86, 10.16], "O45": [7.63, 2.49, 3.04], "O46": [9.8, 7.99, 6.16], "O47": [0.65, 5.04, 10.47], "O48": [8.58, 4.92, 1.79], "O49": [0.96, 8.74, 9.03], "O50": [7.55, 6.92, 7.42], "O51": [1.6, 6.89, 7.17], "O52": [6.26, 4.65, 7.89], "O53": [5.37, 1.07, 2.92], "O54": [9.03, 4.99, 6.86], "O55": [10.57, 6.73, 1.85], "O56": [10.1, 6.87, 8.51], "O57": [10.09, 3.06, 0.39], "O58": [6.09, 0.96, 6.67], "O59": [9.24, 8.35, 3.64], "O60": [0.41, 4.04, 2.4], "O61": [6.71, 10.44, 1.16], "O62": [7.72, 7.58, 1.28], "O63": [10.16, 8.82, 0.2], "O64": [8.83, 10.87, 4.72], "O65": [4.8, 6.33, 11.43], "O66": [9.67, 2.81, 5.3], "O67": [4.3, 3.73, 10.22], "O68": [3.55, 7.81, 4.91], "O69": [1.77, 8.99, 1.58], "O70": [2.76, 0.76, 2.15], "O71": [5.67, 1.89, 8.96], "O72": [5.43, 10.08, 8.53], "Zr73": [6.92, 5.76, 0.53], "Zr74": [5.48, 7.71, 4.08], "Zr75": [2.1, 3.29, 6.04], "Zr76": [3.45, 6.35, 6.39], "Zr77": [9.7, 1.86, 10.3], "Zr78": [2.2, 3.52, 9.95], "Zr79": [5.98, 2.73, 10.94], "Zr80": [10.01, 8.99, 7.95], "Zr81": [4.66, 10.47, 6.44], "Zr82": [8.51, 6.56, 3.11], "Zr83": [-0.11, 6.03, 6.3], "Zr84": [7.44, 0.43, 2.96], "Zr85": [0.94, 1.93, 1.68], "Zr86": [8.24, 5.58, 8.99], "Zr87": [4.92, 5.52, 9.45], "Zr88": [8.14, 9.26, 0.3], "Zr89": [8.09, 9.03, 5.37], "Zr90": [9.41, 3.56, 3.41], "Zr91": [4.7, 10.61, 1.38], "Zr92": [6.38, 8.25, 8.31], "Zr93": [7.22, 0.53, 8.55], "Zr94": [1.25, 6.65, 9.27], "Zr95": [5.25, 2.88, 7.09], "Zr96": [7.05, 5.39, 6.02], "Zr97": [2.51, 9.1, 3.61], "Zr98": [10.63, 8.91, 2.32], "Zr99": [10.33, 5.08, 0.46], "Zr100": [10.6, 0.93, 4.9], "Zr101": [3.9, 0.38, 9.58], "Zr102": [0.9, 9.53, 11.03], "Zr103": [3.56, 7.54, 0.77], "Zr104": [1.12, 0.43, 8.23], "Zr105": [6.09, 3.96, 3.24], "Zr106": [1.28, 5.77, 3.23], "Zr107": [3.61, 1.68, 3.81], "Eu108": [9.94, 3.18, 7.4]}}, "gap_in_hse06_ev": 5.35, "gap_in_r2scan_ev": 4.2, "levels": [{"charges": "0/−1", "above_valence_edge_in_hse06_ev": 1.05, "below_conduction_edge_in_hse06_ev": 4.3, "above_valence_edge_in_r2scan_ev": 0.37, "notes_on_hse06": ["Here the spin changes on the atoms beside the Eu, and hardly on the Eu itself."]}, {"charges": "−1/−2", "above_valence_edge_in_hse06_ev": 4.61, "below_conduction_edge_in_hse06_ev": 0.74, "above_valence_edge_in_r2scan_ev": 3.33}], "vertical_levels": [{"from_charge": "0", "to_charge": "−1", "above_valence_edge_in_hse06_ev": 2.53, "below_conduction_edge_in_hse06_ev": 2.82}, {"from_charge": "−1", "to_charge": "0", "above_valence_edge_in_hse06_ev": 0.01, "below_conduction_edge_in_hse06_ev": 5.34}, {"from_charge": "−1", "to_charge": "−2", "above_valence_edge_in_hse06_ev": 5.45, "below_conduction_edge_in_hse06_ev": -0.11, "notes_on_hse06": ["Here it lies within the conduction band."]}, {"from_charge": "−2", "to_charge": "−1", "above_valence_edge_in_hse06_ev": 3.67, "below_conduction_edge_in_hse06_ev": 1.68}], "states_in_hse06": [{"charge": "0", "unpaired_electrons": 7, "carriers": "on or beside the defect", "lowest_of_the_charges_tried_at_fermi_levels": "below 1.05 eV", "formation_energy_in_r2scan_ev": 4.87, "bonds_of_the_added_Eu": "O at 2.18, O at 2.21, O at 2.22, O at 2.24, O at 2.36, O at 2.38, O at 2.42 Å", "atoms_with_most_spin": [{"atom": "Eu108", "spin": 5.98}, {"atom": "O6", "spin": 0.72, "from_the_added_atom_angstrom": 2.4, "bonds": "Zr at 2.17, Zr at 2.26, Eu at 2.36 Å"}, {"atom": "O3", "spin": 0.21, "from_the_added_atom_angstrom": 2.2, "bonds": "Zr at 1.97, Eu at 2.18, Zr at 2.28 Å"}], "other_minima": [{"uncorrected_energy_over_this_in_hse06_ev": 0.42, "unpaired_electrons": 7}], "unpaired_electrons_tried_in_either_method": [7], "starts": {"HSE06": 3, "r²SCAN": 10}, "largest_force_ev_per_angstrom": 0.033, "relaxed_positions_of_atoms_that_moved_over_0.15_angstrom": {"O1": [0.8, 4.38, 7.17], "O3": [8.62, 1.74, 8.31], "O6": [8.98, 3.72, 9.39], "O10": [7.61, 1.38, 10.68], "O19": [2.03, 5.27, 5.09], "O26": [-0.05, 10.33, 6.92], "O32": [1.81, 2.47, 4.16], "O34": [0.95, 1.72, 6.55], "O54": [9.02, 5.14, 6.9], "O61": [6.68, 10.3, 1.21], "O66": [9.68, 2.71, 5.15]}}, {"charge": "−1", "unpaired_electrons": 6, "carriers": "on or beside the defect", "lowest_of_the_charges_tried_at_fermi_levels": "above 1.05 eV and below 4.61 eV", "formation_energy_in_r2scan_ev": 5.24, "correction_included_in_hse06_ev": 0.01, "bonds_of_the_added_Eu": "O at 2.19, O at 2.23, O at 2.23, O at 2.26, O at 2.27, O at 2.40, O at 2.47 Å", "atoms_with_most_spin": [{"atom": "Eu108", "spin": 5.99}], "unpaired_electrons_tried_in_either_method": [6], "starts": {"HSE06": 2, "r²SCAN": 11}, "largest_force_ev_per_angstrom": 0.008, "relaxed_positions_of_atoms_that_moved_over_0.15_angstrom": {"O3": [8.71, 1.53, 8.2], "O6": [9.08, 3.86, 9.36], "O32": [1.78, 2.44, 4.16], "O34": [0.92, 1.72, 6.56], "O54": [9.03, 5.15, 6.84], "O66": [9.69, 2.73, 5.15]}}, {"charge": "−2", "unpaired_electrons": 7, "carriers": "on or beside the defect", "lowest_of_the_charges_tried_at_fermi_levels": "above 4.61 eV", "formation_energy_in_r2scan_ev": 8.57, "correction_included_in_hse06_ev": 0.18, "bonds_of_the_added_Eu": "O at 2.25, O at 2.29, O at 2.31, O at 2.34, O at 2.44, O at 2.50, O at 2.53 Å", "atoms_with_most_spin": [{"atom": "Eu108", "spin": 6.79}], "unpaired_electrons_tried_in_either_method": [7], "starts": {"HSE06": 1, "r²SCAN": 10}, "largest_force_ev_per_angstrom": 0.011, "relaxed_positions_of_atoms_that_moved_over_0.15_angstrom": {"O1": [0.85, 4.4, 7.18], "O3": [8.67, 1.53, 8.33], "O6": [9.13, 3.93, 9.52], "O10": [7.59, 1.44, 10.69], "O26": [-0.03, 10.31, 6.9], "O32": [1.79, 2.45, 4.12], "O34": [0.97, 1.7, 6.52], "O54": [9.03, 5.22, 6.83], "O66": [9.7, 2.73, 5.06], "Zr90": [9.43, 3.49, 3.27], "Zr93": [7.13, 0.5, 8.67], "Zr99": [10.24, 5.02, 0.36]}}]}